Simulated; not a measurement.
{"formula": "BaSi4O9", "space_group": "P-6c2", "property": "infrared spectrum", "method": {"name": "r²SCAN, from the harmonic vibrations at Γ and the Born charges", "program": "dft", "known_error": "In our tests of r²SCAN on 200 measured infrared and Raman lines of 41 crystals, half of the frequencies were within 1.6% and nine in ten within 7%, soft ones worst, but no intensity was compared with a measurement."}, "notes": ["By symmetry, the optical modes are 7A1′ + 12E″, seen in Raman spectra alone; 6A2″, seen in infrared spectra alone; 15E′, seen in both Raman and infrared spectra; and 5A1″ + 9A2′, seen in neither.", "The lines are at their harmonic, transverse frequencies. Stability away from Γ wasn't calculated. Only some are described one by one, mostly the strongest. Intensities are areas, averaged over directions and for a mole of the formula as it's written. A relative one has the largest as 100, and is null where symmetry forbids the line. Brackets give the direction of the field that is absorbed. Only the main shares of the kinetic energy are given. A line with no motion named may still stretch bonds.", "The remaining notes are on the crystal's structure and ground state.", "The gap in r²SCAN is typically 20 to 30% too narrow, by our tests."], "structure": {"cell": {"a": 6.511, "c": 9.376}, "sites": [["Ba", "2a", 0, 0, 0], ["Si", "2c", "1/3", "2/3", 0], ["Si", "6k", 0.4544, 0.0328, 0.25], ["O", "6k", 0.4024, 0.2567, 0.25], ["O", "12l", 0.1103, 0.4395, 0.107]], "relaxed_in": "r²SCAN", "starting_structure": "a calculated one from the Materials Project"}, "values": {"infrared_active_lines": 21, "strongest_line_cm-1": 998, "its_intensity_km_per_mol": 2399, "total_intensity_km_per_mol": 11383, "highest_polar_longitudinal_frequency_cm-1": 1139, "lines": [{"frequency_cm-1": 78, "symmetry": "A2″ (∥ c)", "relative_intensity": 3, "raman_active": false, "kinetic_energy": "Ba 65%, O 21%"}, {"frequency_cm-1": 416, "symmetry": "E′ (⊥ c)", "relative_intensity": 28, "raman_active": true, "kinetic_energy": "O 77%, Si 23%"}, {"frequency_cm-1": 490, "symmetry": "E′ (⊥ c)", "relative_intensity": 23, "raman_active": true, "kinetic_energy": "O 87%"}, {"frequency_cm-1": 497, "symmetry": "A2″ (∥ c)", "relative_intensity": 27, "raman_active": false, "kinetic_energy": "O 74%, Si 26%"}, {"frequency_cm-1": 568, "symmetry": "E′ (⊥ c)", "relative_intensity": 38, "raman_active": true, "kinetic_energy": "Si 68%, O 32%", "motion": "stretches Si–O"}, {"frequency_cm-1": 763, "symmetry": "E′ (⊥ c)", "relative_intensity": 69, "raman_active": true, "kinetic_energy": "Si 65%, O 35%", "motion": "stretches Si–O"}, {"frequency_cm-1": 939, "symmetry": "E′ (⊥ c)", "relative_intensity": 50, "raman_active": true, "kinetic_energy": "O 70%, Si 30%", "motion": "stretches Si–O"}, {"frequency_cm-1": 991, "symmetry": "E′ (⊥ c)", "relative_intensity": 57, "raman_active": true, "kinetic_energy": "O 75%, Si 25%", "motion": "stretches Si–O"}, {"frequency_cm-1": 998, "symmetry": "A2″ (∥ c)", "relative_intensity": 100, "raman_active": false, "kinetic_energy": "O 59%, Si 41%", "motion": "stretches Si–O"}, {"frequency_cm-1": 1177, "symmetry": "A1″", "relative_intensity": null, "raman_active": false, "kinetic_energy": "O 66%, Si 34%", "motion": "stretches Si–O"}], "all_absorbing_lines_cm-1": [78, 121, 172, 173, 278, 303, 387, 401, 416, 462, 490, 497, 568, 646, 747, 763, 939, 991, 998, 1021, 1033], "their_relative_intensities": [3, 10, 0, 0, 0, 1, 22, 1, 28, 9, 23, 27, 38, 3, 11, 69, 50, 57, 100, 6, 16]}, "ground_state": {"method": "r²SCAN", "program": "dft", "energy_above_hull_meV_per_atom": 9, "magnetic_order": "none"}, "notes_on_the_results": {"notes": ["The Born charges, as means over directions and each element's atoms, are 2.73 for Ba, 3.45 for Si and −1.84 for O."]}, "run_times": {"this_property": ["r²SCAN DFPT Γ-point phonons, permittivity and Born charges with their ground state (28 atoms, 48 k-points): 9.0 min on 16 vCPUs (Intel Xeon)."]}}